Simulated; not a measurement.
{"formula": "Co7Ga3", "space_group": "C2/m", "property": "orbital make-up of the electronic states", "method": {"name": "r²SCAN, with Löwdin's projections of the states", "program": "our DFT code", "known_error": "In our tests on 61 crystals, our DFT code and VASP agreed within 0.05 eV on a centre and 1 point on a share nine times in ten, but another choice of orbitals often changes a share by 10 to 60% of itself, and typically moves a centre by 0.1 eV, or by 0.3 for an early metal's d and 0.7 for a metal's p."}, "notes": ["Our DFT code projects the states on free atoms' orbitals, made orthogonal by Löwdin's method, and our own script averages over energy, so counts and shares are approximate.", "A shell's centre is the mean energy of the middle 80% of its filled states, over all its element's atoms, and its marks are the means around their 10% and 90% points. Its count includes its share of the bonds, so a formally empty shell has one too.", "Energies are from the Fermi level, and states are counted down to −12 eV, or −17 for Ga 4s and Ga 4p. A shell may have gaps between its marks, so its centre is a mean and needn't be a level. Weight in a distant band can pull a mark far out, and the centre too.", "Densities of states are of both spins, and are converged to about 5%, except beside narrow peaks and in dips. Those at the Fermi level are averaged over about 0.1 eV, so beside a steep edge they take in its tail.", "The rest of the states lies in shells that aren't named, such as most elements' outer s, or in no orbital, as between the atoms. Most metals' empty p shells aren't projected on, so their neighbours' counts and shares take in part of that weight.", "The remaining notes are on the crystal's structure and ground state.", "r²SCAN puts the magnetic metals Cr, Fe and Co too low in energy beside many of their compounds, so one that has been made can seem unstable, most of all where that element is among its competing phases.", "r²SCAN can give a metal moments that are too large, or that the real one lacks, and can choose the wrong order."], "structure": {"cell": {"a": 13.355, "b": 4.021, "c": 4.935, "beta": 119.31}, "sites": [["Co", "2a", 0, 0, 0], ["Co", "4i", 0.2001, 0, 0.5972], ["Co", "4i", 0.4024, 0, 0.1991], ["Co", "4i", 0.4003, 0, 0.6997], ["Ga", "2c", 0, 0, 0.5], ["Ga", "4i", 0.2014, 0, 0.1087]], "relaxed_in": "r²SCAN", "starting_structure": "a calculated one from the Open Quantum Materials Database"}, "values": {"filled_shells": {"Co 3d": {"electrons_per_atom": 7.8, "centre_eV": -2.68, "lower_mark_eV": -4.9, "upper_mark_eV": -0.8}, "Ga 4s": {"electrons_per_atom": 1.2, "centre_eV": -7.82, "lower_mark_eV": -10.5, "upper_mark_eV": -3.7}, "Ga 4p": {"electrons_per_atom": 2.6, "centre_eV": -4.39, "lower_mark_eV": -8.2, "upper_mark_eV": -1.4}}, "states_at_the_fermi_level_per_eV_per_atom": 0.48, "mean_states_per_eV_per_atom_in_ranges_from_the_fermi_level": {"−1.5 to 0 eV": 0.86, "−0.3 to 0 eV": 0.4, "0 to 0.3 eV": 0.59, "0 to 1.5 eV": 0.75}, "shares_at_the_fermi_level_percent": {"Co 3d": 80, "Ga 4p": 11, "Ga 4s": 2, "the rest": 7}, "states_at_the_fermi_level_per_eV_per_atom_of_its_element": {"Co 3d": 0.55, "Ga 4s": 0.034, "Ga 4p": 0.18}}, "ground_state": {"method": "r²SCAN", "program": "our DFT code", "energy_above_hull_meV_per_atom": 4, "magnetic_order": "ferromagnetic"}, "notes_on_the_results": {"notes": ["Within 1.5 eV of the Fermi level the density of states, per eV and atom and averaged over about 0.1 eV, is highest (1.54) at −1.00 eV. It stays above half of that from −1.23 to −0.43 eV. Within 1.5 eV of the Fermi level it is lowest (0.30) at +1.35 eV."]}, "run_times": {"this_property": ["Our DFT code, r²SCAN single point with density of states (10 atoms, 648 k-points, 4,046-point k-mesh for the density of states, spin-polarised): 2.0 min on 16 vCPUs (AMD EPYC)."]}}